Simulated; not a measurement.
{"formula": "Y2NCl3", "space_group": "C2/m", "property": "effective masses", "method": {"name": "r²SCAN without spin–orbit coupling or phonons, as the bare bands' conductivity masses, averaged over each edge's carriers at 300 K", "program": "The DFT code and BoltzTraP2 26.3.1", "known_error": "In our tests against HSE06 with spin–orbit coupling, r²SCAN's mean masses were 8% off for the electrons of 12 semiconductors and 13% off for the holes of nine, which were mostly too light."}, "notes": ["A carrier's mass is the harmonic mean over directions.", "The distance to the next band is the least at one k-point, among the states within 0.1 eV of the edge.", "Values are capped at 50 mₑ. A heavier mass is only rough, and the interpolation's noise can make it far too light.", "Coordinates of k are in the reciprocal axes of the conventional cell.", "The remaining notes are on the crystal's structure and ground state.", "The gap of a halide in r²SCAN is typically 25 to 35% too narrow, by our tests."], "caution": "The crystal's structure or ground state is in some doubt; see the notes after the results.", "structure": {"cell": {"a": 15.833, "b": 3.828, "c": 10.555, "beta": 120.33}, "sites": [["Y", "4i", 0.0872, 0, 0.454], ["Y", "4i", 0.3634, 0, 0.2075], ["N", "4i", 0.0761, 0, 0.6567], ["Cl", "4i", 0.1637, 0, 0.0131], ["Cl", "4i", 0.2743, 0, 0.3852], ["Cl", "4i", 0.4497, 0, 0.7532]], "relaxed_in": "r²SCAN", "starting_structure": "a measured one from the Crystallography Open Database"}, "values": {"electron_mass_mₑ": 1.8, "electron_masses_by_direction_mₑ": {"along b": 1.0, "at 9° from a": 1.7, "at 9° from the normal to the ab plane": 6.8}, "electron_density_of_states_mass_mₑ": 1.9, "effective_density_of_conduction_states_at_300_K_per_cm3": 6.4e+19, "conduction_bottom_at": "zone-boundary point k = (1, 0, 0)", "distance_to_the_next_conduction_band_eV": 1.34, "hole_mass_mₑ": 2.7, "hole_masses_by_direction_mₑ": {"along b": 0.9, "at 24° from the normal to the ab plane": "over 50", "along [10−1]": "over 50"}, "hole_density_of_states_mass_mₑ": 8.1, "effective_density_of_valence_states_at_300_K_per_cm3": 5.8e+20, "valence_top_at": "zone-boundary point k = (0.5, 0.5, 0)", "distance_to_the_next_valence_band_eV": 0.44}, "ground_state": {"method": "r²SCAN", "program": "dft", "energy_above_hull_meV_per_atom": 0, "magnetic_order": "none"}, "notes_on_the_results": {"notes": ["Holes, whose edge lies at the zone-boundary point k = (0.5, 0.5, 0): 0.90 mₑ along b, 1400 at 24° from the normal to the ab plane and 10000 along [10−1], with a harmonic mean of 2.68. Their density-of-states mass, with all bands and valleys, is 8.08 mₑ. At the edge's own wavevector, the next band lies 0.62 eV lower. Among the states within 0.1 eV of the edge, that vertical distance falls to about 0.44 eV.", "The remaining notes are on the crystal's structure and ground state.", "Its volume ends 5% larger than in the measured structure from which it began, which is beyond the usual error."]}, "run_times": {"this_property": ["r²SCAN single point with band energies, 5 runs (12 atoms, 36 k-points): from 7 s (bands at 64 k-points) to 13 s (bands at 283 k-points) on 16 vCPUs (AMD EPYC), summing to 51 s.", "r²SCAN single point with band energies (12 atoms, 36 k-points, bands at 1 k-point): 5 s on 4 vCPUs (AMD EPYC).", "BoltzTraP2, band interpolation and Boltzmann transport (12 atoms, 3 bands, 570 irreducible k-points): 5 s on 4 vCPUs (AMD EPYC).", "Together these used 14 vCPU-minutes."]}}